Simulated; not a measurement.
{"series": "Capture at the levels of F_O–O_i in β-Ga₂O₃", "what_changes": "the charge", "about": "These values are gathered from the members' own records, and the series may have further members that aren't given here. A pair of members is compared in the methods that have both. The methods disagree on it if two put it in opposite orders, each by more than any stated margin, and it's otherwise too close to tell if one is within that margin. Signs are counted likewise. A percentage is null where the mean size is within the margin. Agreement between methods doesn't show that they're right.", "quantities": [{"quantity": "the level above the valence band, in eV", "methods_and_checks": ["DFT, in supercells of 120 to 224 sites, with the screened hybrid HSE06, r²SCAN with 1/ε∞ of exact exchange (DD-r²SCAN), the middle-range hybrid HISS and plain r²SCAN. Each has its own band edges and its own curves, along the line between the two charges' minima. A small v is a vacancy. HSE06's levels passed their lab check, missing 55 measured ones, mostly in Si, Ge and GaN, by 0.13 eV on average (10% of the gap), while HISS's and r²SCAN's failed it. HSE06's differences within a host missed by 0.14 eV, nearly their own mean size, its only three in oxides were about 0.4 eV too shallow, and no gate oxide or silicon nitride was checked."], "members": [{"member": "(+2/+1)", "note": "It lies on site 1 of O's 3 kinds (3 Ga at a mean 1.91 Å in the crystal). Its own record has further notes.", "HSE06": 1.11, "DD-r²SCAN": 1.76, "HISS": 1.64, "r²SCAN": 0.29}, {"member": "(0/-1)", "note": "It lies on site 1 of O's 3 kinds (3 Ga at a mean 1.91 Å in the crystal). 0 is never the stable charge if another defect of the same atoms counts at -1. Its own record has further notes. In F_O–O_i(0), F has left its site. In F_O–O_i(-1), F has left its site.", "HSE06": 1.45, "DD-r²SCAN": 2.19, "HISS": 2.02, "r²SCAN": 0.68}], "agreement": {"margin": 0.03, "all methods": {"on_each_member's_sign": {"disagree": 0}, "on_each_pair's_order": {"disagree": 0}}, "DD-r²SCAN against HSE06": {"on_each_member's_sign": {"disagree": 0}, "on_each_pair's_order": {"disagree": 0}, "mean_difference": 0.695, "mean_absolute_difference_as_percent_of_the_mean_size": 54.3, "mean_absolute_difference_in_changes_between_members_as_percent_of_their_mean_size": 26.5}, "HISS against HSE06": {"on_each_member's_sign": {"disagree": 0}, "on_each_pair's_order": {"disagree": 0}, "mean_difference": 0.55, "mean_absolute_difference_as_percent_of_the_mean_size": 43.0, "mean_absolute_difference_in_changes_between_members_as_percent_of_their_mean_size": 11.8}, "r²SCAN against HSE06": {"on_each_member's_sign": {"disagree": 0}, "on_each_pair's_order": {"disagree": 0}, "mean_difference": -0.795, "mean_absolute_difference_as_percent_of_the_mean_size": 62.1, "mean_absolute_difference_in_changes_between_members_as_percent_of_their_mean_size": 14.7}}}, {"quantity": "the mean of the two charges' relaxation energies, in eV", "methods_and_checks": ["DFT, in supercells of 120 to 224 sites, with the screened hybrid HSE06, r²SCAN with 1/ε∞ of exact exchange (DD-r²SCAN), the middle-range hybrid HISS and plain r²SCAN. Each has its own band edges and its own curves, along the line between the two charges' minima. A small v is a vacancy. These missed their lab check: 20 in HSE06, mostly in GaN, were too large by 0.17 eV on average (53% of their mean), as an offset and not a factor, though changes within a host were good to 28%."], "members": [{"member": "(+2/+1)", "note": "It lies on site 1 of O's 3 kinds (3 Ga at a mean 1.91 Å in the crystal). Its own record has further notes. r²SCAN's rests on an extended curve.", "HSE06": 1.67, "DD-r²SCAN": 1.8, "HISS": 1.86, "r²SCAN": 1.43}, {"member": "(0/-1)", "note": "It lies on site 1 of O's 3 kinds (3 Ga at a mean 1.91 Å in the crystal). 0 is never the stable charge if another defect of the same atoms counts at -1. Its own record has further notes. In F_O–O_i(0), F has left its site. In F_O–O_i(-1), F has left its site. r²SCAN's rests on an extended curve.", "HSE06": 1.66, "DD-r²SCAN": 1.78, "HISS": 1.85, "r²SCAN": 1.47}], "agreement": {"margin": 0.03, "all methods": {"on_each_member's_sign": {"disagree": 0}, "on_each_pair's_order": {"agree": 0, "disagree": 0}}, "DD-r²SCAN against HSE06": {"on_each_member's_sign": {"disagree": 0}, "on_each_pair's_order": {"agree": 0, "disagree": 0}, "mean_difference": 0.125, "mean_absolute_difference_as_percent_of_the_mean_size": 7.5, "mean_absolute_difference_in_changes_between_members_as_percent_of_their_mean_size": null}, "HISS against HSE06": {"on_each_member's_sign": {"disagree": 0}, "on_each_pair's_order": {"agree": 0, "disagree": 0}, "mean_difference": 0.19, "mean_absolute_difference_as_percent_of_the_mean_size": 11.4, "mean_absolute_difference_in_changes_between_members_as_percent_of_their_mean_size": null}, "r²SCAN against HSE06": {"on_each_member's_sign": {"disagree": 0}, "on_each_pair's_order": {"agree": 0, "disagree": 0}, "mean_difference": -0.215, "mean_absolute_difference_as_percent_of_the_mean_size": 12.9, "mean_absolute_difference_in_changes_between_members_as_percent_of_their_mean_size": null}}}, {"quantity": "the classical barrier to capturing an electron, in eV, where the level is in the gap and the curves give one under 2.5", "methods_and_checks": ["DFT, in supercells of 120 to 224 sites, with the screened hybrid HSE06, r²SCAN with 1/ε∞ of exact exchange (DD-r²SCAN), the middle-range hybrid HISS and plain r²SCAN. Each has its own band edges and its own curves, along the line between the two charges' minima. A small v is a vacancy. These missed their lab check: half of 16 in HSE06 were 0.12 to 2.3 eV where the measured activation energy is under 0.09, so a high one doesn't show that the real capture is slow."], "members": [{"member": "(+2/+1)", "note": "It lies on site 1 of O's 3 kinds (3 Ga at a mean 1.91 Å in the crystal). Its own record has further notes."}, {"member": "(0/-1)", "note": "It lies on site 1 of O's 3 kinds (3 Ga at a mean 1.91 Å in the crystal). 0 is never the stable charge if another defect of the same atoms counts at -1. Its own record has further notes. In F_O–O_i(0), F has left its site. In F_O–O_i(-1), F has left its site.", "HSE06": 0.08, "r²SCAN": 0.05}]}, {"quantity": "the classical barrier to capturing a hole, in eV, where the level is in the gap and the curves give one under 2.5", "methods_and_checks": ["DFT, in supercells of 120 to 224 sites, with the screened hybrid HSE06, r²SCAN with 1/ε∞ of exact exchange (DD-r²SCAN), the middle-range hybrid HISS and plain r²SCAN. Each has its own band edges and its own curves, along the line between the two charges' minima. A small v is a vacancy. These missed their lab check: half of 16 in HSE06 were 0.12 to 2.3 eV where the measured activation energy is under 0.09, so a high one doesn't show that the real capture is slow."], "members": [{"member": "(+2/+1)", "note": "It lies on site 1 of O's 3 kinds (3 Ga at a mean 1.91 Å in the crystal). Its own record has further notes. HSE06's and r²SCAN's rest on an extended curve.", "HSE06": 0.04, "DD-r²SCAN": 0.0, "HISS": 0.0}, {"member": "(0/-1)", "note": "It lies on site 1 of O's 3 kinds (3 Ga at a mean 1.91 Å in the crystal). 0 is never the stable charge if another defect of the same atoms counts at -1. Its own record has further notes. In F_O–O_i(0), F has left its site. In F_O–O_i(-1), F has left its site. HSE06's, DD-r²SCAN's, HISS's and r²SCAN's rest on an extended curve.", "HSE06": 0.0, "DD-r²SCAN": 0.06, "HISS": 0.02, "r²SCAN": 0.07}]}]}